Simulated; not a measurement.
{"formula": "ZnSiP2", "space_group": "I-42d", "property": "doping limits", "method": {"name": "r²SCAN supercells of the charged native defects, at one k-point, corrected for their size, and set against HSE06's band edges", "program": "VASP 6.6.1, with our DFT code for the band edges and the permittivity, and pydefect 0.10.1 for the correction", "known_error": "Where two crystals' limits differed by 0.75 eV or more, the one with the lower value had reached the higher measured carrier density in 26 of 26 p-type pairs, mostly against three oxides, and 36 of 47 n-type ones, and in wide gaps the limits can be too hopeful by 0.7 eV or more."}, "notes": ["The limits are from vacancies of Zn, Si and P; interstitial Zn, Si and P; the antisites P on Zn, P on Si, Zn on P, Si on Zn, Zn on Si and Si on P. Net charges are in brackets, with any spin. With its electrons paired, each is taken at its usual charges, or, if it has none, at growing charges of both signs, up to one that is too great for it, and beyond 4 only as far as its ions' full charges lead. Unpaired electrons are tried where one of those states has a level for them. A listed state needn't be the defect's stable one anywhere in the gap, and at a high charge may include carriers that the host traps beside it. The supercell has 48 atoms, and its images lie 10.0 Å apart. There, at one mean-value k-point, away from Γ, VASP relaxed 66 defect structures with PBEsol, and then, with r²SCAN, each defect's best at each charge that it held. A relaxation stops, often at its first step in the second functional, once it is predicted to gain under 4 meV more in the first or 8 meV in the second, and that gain is counted. One that runs out of steps may have up to 50 meV left. The size correction (after Kumagai and Oba) uses a static permittivity of 11.2 to 11.3 by axis.", "A limit is the Fermi level at which the first of these native defects costs nothing, and says nothing of whether a dopant dissolves or is shallow.", "The remaining notes are on the crystal's structure and ground state.", "The gap in r²SCAN is typically 20 to 30% too narrow, by our tests."], "structure": {"cell": {"a": 5.378, "c": 10.466}, "sites": [["Zn", "4a", 0, 0, 0], ["Si", "4b", 0, 0, 0.5], ["P", "8d", 0.2668, 0.25, 0.125]], "relaxed_in": "r²SCAN", "starting_structure": "a calculated one from the Open Quantum Materials Database"}, "values": {"host_band_gap_eV": 1.99, "p_type_limit_above_valence_band_eV": -0.07, "n_type_limit_below_conduction_band_eV": -0.07, "growth_for_these_limits": "the best for each doping"}, "ground_state": {"method": "r²SCAN", "program": "our DFT code", "energy_above_hull_meV_per_atom": 0, "magnetic_order": "none"}, "notes_on_the_results": {"notes": ["Aligned by the mean electrostatic potential, HSE06's valence-band top lies 0.33 eV below r²SCAN's, and its conduction-band bottom 0.10 eV above r²SCAN's, whose gap is 1.57 eV with the supercell's settings. The chemical potentials are bounded by the crystal's competing phases, calculated in our DFT code with r²SCAN at 0 K. Any lower form of its own formula is ignored.", "p-type limit: −0.07 eV, counted from the valence-band top into the gap, and so inside the band. Only with the Fermi level there would P on Si (+) and Si on Zn (2+) cost nothing. By HSE06's edges that is too near the edge to tell whether p-type doping is hindered. This is in the growth that favours p-type doping most, with chemical potentials, counted from the elements at 0 K, of −0.19 eV for Zn, −0.61 eV for Si and −0.41 eV for P, in equilibrium with solid Zn₃P₂ from the Materials Project.", "In that growth, with the Fermi level at the valence-band top, the formation energies, in the order in which the donors would pin it, are 0.07 eV for P on Si (+), 0.14 eV for Si on Zn (2+), 0.74 eV for interstitial Zn (2+), 1.59 eV for P on Zn (3+), 2.16 eV for the P vacancy (3+), 1.53 eV for Zn on P (2+, spin 1/2), 2.49 eV for Zn on P (3+), 3.39 eV for interstitial Si (4+), 1.75 eV for P on Zn (2+, spin 1/2), 2.07 eV for the P vacancy (2+, spin 1/2), 3.12 eV for interstitial Si (3+, spin 1/2), 3.27 eV for interstitial P (3+), 2.81 eV for interstitial P (2+, spin 1/2), 1.45 eV for Si on Zn (+, spin 1/2), 2.97 eV for interstitial Si (2+), 1.58 eV for Zn on P (+), 1.96 eV for the P vacancy (+), 2.00 eV for interstitial Zn (+, spin 1/2), 2.35 eV for P on Zn (+), 2.96 eV for interstitial P (+) and 4.15 eV for interstitial Si (+, spin 1/2). Where a defect costs more at a greater charge, by these energies it never takes that charge with the Fermi level in the gap. P on Si (+) has 4 P at 2.22 Å, where Si had 4 P at 2.26 Å.", "n-type limit: −0.07 eV, counted from the conduction-band bottom into the gap, and so inside the band. Only with the Fermi level there would the Zn vacancy (2−) and Zn on Si (2−) cost nothing. By HSE06's edges that is too near the edge to tell whether n-type doping is hindered. This is in the growth that favours n-type doping most, with chemical potentials, counted from the elements at 0 K, of −0.80 eV for Zn, 0.00 eV for Si and −0.41 eV for P, in equilibrium with elemental Si.", "In that growth, with the Fermi level at the conduction-band bottom, the formation energies, in the order in which the acceptors would pin it, are 0.13 eV for the Zn vacancy (2−), 0.13 eV for Zn on Si (2−), 0.45 eV for Si on P (−), 2.65 eV for the Si vacancy (4−), 2.50 eV for the Si vacancy (3−, spin 1/2), 2.70 eV for the P vacancy (3−), 2.33 eV for the P vacancy (2−, spin 1/2), 3.90 eV for Zn on P (3−), 1.50 eV for Zn on Si (−, spin 1/2), 3.13 eV for Zn on P (2−, spin 1/2), 1.59 eV for the Zn vacancy (−, spin 1/2), 6.12 eV for interstitial P (3−), 2.21 eV for the P vacancy (−), 5.39 eV for interstitial P (2−, spin 1/2), 2.91 eV for Zn on P (−) and 3.28 eV for interstitial P (−). Where a defect costs more at a greater charge, by these energies it never takes that charge with the Fermi level in the gap. Around the Zn vacancy (2−), its 4 nearest P (at first 2.36 Å away) move about 0.15 Å inwards.", "Zn on P (5+) and Zn on P (4+) are left out, since each doesn't hold that charge here, and takes electrons from the valence band or from distant atoms. Whether a defect holds a charge was tested only in PBEsol or r²SCAN, so a state that is left out might be held with the Fermi level between r²SCAN's band edge and HSE06's. The p-type limit lies beyond r²SCAN's own band edge, so such a state could pin the Fermi level sooner. A hole or an electron in a wide orbital that is made of a band's own states is taken to move with that band's edge from r²SCAN to HSE06. The formation energies above include that change, which is 0.65 eV for Zn on P (3+), 0.33 eV for the Zn vacancy (−, spin 1/2) and 0.33 eV for Zn on Si (−, spin 1/2)."]}, "run_times": {"this_property": ["Our DFT code, r²SCAN single point (8 atoms, 75 k-points): 4 s on 4 vCPUs (AMD EPYC).", "Our DFT code, HSE06 single point with band energies (8 atoms, 75 k-points, bands at 2 k-points): 25 s on 16 vCPUs (AMD EPYC).", "Our DFT code, r²SCAN single point with band energies (8 atoms, 147 k-points, bands at 4 k-points): 4 s on 4 vCPUs (AMD EPYC).", "Our DFT code, r²SCAN DFPT Γ-point phonons, permittivity and Born charges with their ground state (8 atoms, 5×5×5 k-mesh, further k-points of its own for the field's response): 18 s on 16 vCPUs (AMD EPYC).", "pydefect, finite-size charge corrections, 104 runs: 1 to 3 s each on 4 vCPUs (AMD EPYC), summing to 3.6 min.", "Its runs, timed or not, include those on the perfect crystal, and any on an element, but not those behind its hull of competing phases."]}}